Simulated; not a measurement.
{"material": "rock-salt MgO with 12 Be for Mg in 16 formula units, in the lowest arrangement found, stress-free", "wanted": "its energy against competing phases", "series": ["rock-salt MgO with n times 1 Be for Mg, in the lowest arrangement found, stress-free: the share changes"], "method": "Plane-wave PAW DFT in VASP 6.6.1 (a patched build, r10 and r13), at 0 K and without spin, in a neutral periodic cell, Mg₄Be₁₂O₁₆. It has a cutoff of 600 eV, mostly the GW potentials, a correction for Pulay stress, and 16 k-points, moved a quarter of a step off Γ. The learned potential PET-MAD relaxed all 12 distinct arrangements of the added and missing atoms. It then searched for distortions from 267 shaken starts, and PBEsol relaxed its lowest 4 minima and went on from the lowest. As each Be can leave its site in many ways, the stress-free cell at first had three searches, of which a later one replaced the first only if PBEsol put it 3 meV per formula unit lower. As the cell repeats, its remaining Mg atoms form endless rows of sites under 4 Å apart. Each functional relaxed the atoms and the lattice itself, and went on downhill wherever a vibration at Γ was unstable, alone or with a strain, whose stiffness was taken from the learned potential. So only distortions with this cell's period were tried. PBEsol then relaxed the cell again from the forms into which a field of 1 MV/cm, in any functional, had switched it while storing under a quarter of its work, and from the lowest minimum of at least eight more searches, each four times as long as the first and from another seed. Its lowest may have another arrangement of the atoms, and the other functionals went on from that one. PBEsol had put another form of the rock-salt cell, with 5.1% less volume, within 21 meV per formula unit of its own, so r²SCAN+rVV10 and the LDA then relaxed it too. That gave no minimum of this phase over 0.5 meV per formula unit below the one that each functional already had, which may be such a form itself. Lower forms may remain. Each other phase has its own search and relaxations, in a cell and on a k-mesh of its own. The wurtzite cell had no test of its vibrations in DFT. HSE06's energies are for the r²SCAN+rVV10 structures, as PBEsol's on a fine k-mesh plus the hybrid's change from it on a coarse one.", "definitions": "A formula unit is that of the undoped host, MgO, with its share of any added or missing atoms. Energies have no zero-point or thermal part, and no surfaces. A cell's framework is the bonds of the cations on Mg's sites, up to 1.3 times each one's mean length. The cell counts as its phase while it keeps most of the ideal framework's bonds, gains few others, and keeps roughly its shape, so it may be tilted, distorted, or rebuilt around a dopant. Coordinations are Hoppe's effective ones. Wurtzite includes its flattened form, in which each atom has five bonds. Other compounds of these elements, which weren't tried, may lie lower.", "known_errors": ["Against measurements, where the first method is judged by marks that were set beforehand.", "Whether (Be,Mg)O films grow as rock salt or as wurtzite, in r²SCAN+rVV10, PBEsol, the LDA and HSE06: it's right in 2, 2, 2 and 2 of 2 (mark 100%). That passes.", "No energy of splitting has a check against measurements.", "In four cases, finer k-meshes moved these energies by up to 1.5 meV per formula unit (6% of that difference), and HSE06's by up to 4 meV (1% of that one).", "A doped cell is one arrangement, and not an average over them. So the arrangement, and the cell's shape, can decide the sign of a change, and of a trend with the share.", "The learned potential slightly favours polar forms. Of the first 135 cells that were searched again from another seed, two ended lower, by 1 and 4 meV per formula unit. "], "doubts": ["Some of these results are doubtful; see the notes after them."], "a_formula_unit_could_split_into": {"rock-salt MgO": 0.25, "wurtzite BeO": 0.75}, "each_phase_in_r²SCAN+rVV10": {"rock-salt": {"no_value": {"r²SCAN+rVV10": "It's a saddle, from which it falls into another structure.", "PBEsol": "It's a saddle, from which it falls into another structure.", "LDA": "It's a saddle, from which it falls into another structure."}, "space_group": "C2/m", "a_b_c_A": [4.138, 3.724, 3.724], "volume_per_formula_unit_A3": 14.35, "mean_bond_A_and_coordination": {"Be": [1.743, 4.3], "Mg": [2.022, 5.8]}, "framework's_bonds": {"ideal": 96, "lost": 14, "new": 0}, "largest_shift_from_an_ideal_site_A": 0.48, "HSE06_gap_eV": 7.62}, "wurtzite": {"space_group": "Pmn2_1", "a_b_c_A": [2.855, 2.843, 4.502], "volume_per_formula_unit_A3": 15.8, "mean_bond_A_and_coordination": {"Be": [1.658, 3.9], "Mg": [1.938, 4.0]}, "framework's_bonds": {"ideal": 64, "lost": 0, "new": 4}, "largest_shift_from_an_ideal_site_A": 0.25, "HSE06_gap_eV": 7.75}, "rock-salt MgO": {"space_group": "Fm-3m", "a_b_c_A": [4.187, 4.187, 4.187], "volume_per_formula_unit_A3": 18.35, "mean_bond_A_and_coordination": {"Mg": [2.093, 6.0]}, "framework's_bonds": {"ideal": 48, "lost": 0, "new": 0}, "largest_shift_from_an_ideal_site_A": 0.0, "HSE06_gap_eV": 6.66}, "wurtzite BeO": {"space_group": "P6_3mc", "a_b_c_A": [2.691, 2.691, 4.37], "volume_per_formula_unit_A3": 13.7, "mean_bond_A_and_coordination": {"Be": [1.645, 4.0]}, "framework's_bonds": {"ideal": 16, "lost": 0, "new": 0}, "largest_shift_from_an_ideal_site_A": 0.03, "HSE06_gap_eV": 9.6}}, "notes_on_the_results": {"doubts": ["From one start PBEsol relaxed the rock-salt cell into another structure, 504 meV per formula unit lower.", "From some starts the learned potential relaxed the rock-salt cell into another structure, which it put about 700 meV per formula unit lower, so that cell is probably only metastable."]}, "run_times": ["a search with the learned potential PET-MAD, 5 runs (8 to 32 atoms): 26 to 491 s each on 16 vCPUs (AMD EPYC).", "a search with the learned potential PET-MAD, 26 runs (32 atoms): 119 to 398 s each on 32 vCPUs (AMD EPYC, Intel Xeon).", "PBEsol relaxation in VASP, 23 runs (32 atoms): 25 to 1,230 s each on 32 vCPUs (AMD EPYC, Intel Xeon).", "PBEsol forces on displaced atoms in VASP, 5 runs (32 atoms): 329 to 517 s each on 32 vCPUs (AMD EPYC, Intel Xeon).", "r²SCAN+rVV10 relaxation in VASP, 14 runs (32 atoms): 158 to 1,266 s each on 32 vCPUs (AMD EPYC, Intel Xeon).", "PBEsol permittivity and Born charges by perturbation theory in VASP, 4 runs (32 atoms): 199 to 327 s each on 32 vCPUs (AMD EPYC, Intel Xeon).", "r²SCAN+rVV10 forces on displaced atoms in VASP, 8 runs (32 atoms): 261 to 681 s each on 32 vCPUs (AMD EPYC, Intel Xeon).", "LDA relaxation in VASP, 11 runs (32 atoms): 64 to 1,227 s each on 32 vCPUs (AMD EPYC, Intel Xeon).", "LDA forces on displaced atoms in VASP, 3 runs (32 atoms): 126 to 344 s each on 32 vCPUs (AMD EPYC).", "r²SCAN+rVV10 relaxation under constant forces in VASP, 8 runs (32 atoms): 855 to 1,338 s each on 32 vCPUs (AMD EPYC).", "PBEsol relaxation under constant forces in VASP, 2 runs (32 atoms): 641 to 962 s each on 32 vCPUs (AMD EPYC).", "LDA permittivity and Born charges by perturbation theory in VASP, 2 runs (32 atoms): 188 to 294 s each on 32 vCPUs (AMD EPYC, Intel Xeon).", "LDA relaxation under constant forces in VASP, 3 runs (32 atoms): 53 to 1,205 s each on 32 vCPUs (AMD EPYC, Intel Xeon).", "a relaxation under constant forces in VASP, with no result: 356 s on 32 vCPUs (AMD EPYC).", "r²SCAN+rVV10 levels on a fine mesh in VASP (32 atoms): 123 s on 32 vCPUs (Intel Xeon).", "PBEsol levels on a fine mesh in VASP, 3 runs (32 atoms): 54 to 96 s each on 32 vCPUs (AMD EPYC, Intel Xeon).", "LDA levels on a fine mesh in VASP (32 atoms): 58 s on 32 vCPUs (Intel Xeon).", "HSE06 single point in VASP, 4 runs (8 to 32 atoms): 30 to 359 s each on 32 vCPUs (AMD EPYC).", "dielectric-dependent hybrid single point in VASP (32 atoms): 487 s on 32 vCPUs (AMD EPYC).", "a relaxation with the learned potential PET-MAD (32 atoms): 55 s on 8 vCPUs (Intel Xeon).", "PBEsol relaxation in VASP, 4 runs (8 to 16 atoms): 9 to 29 s each on 16 vCPUs (AMD EPYC, Intel Xeon).", "PBEsol forces on displaced atoms in VASP (16 atoms): 86 s on 16 vCPUs (AMD EPYC).", "r²SCAN+rVV10 relaxation in VASP, 2 runs (8 to 16 atoms): 57 to 439 s each on 16 vCPUs (AMD EPYC, Intel Xeon).", "PBEsol permittivity and Born charges by perturbation theory in VASP (16 atoms): 111 s on 16 vCPUs (Intel Xeon).", "r²SCAN+rVV10 forces on displaced atoms in VASP (16 atoms): 383 s on 16 vCPUs (AMD EPYC).", "LDA relaxation in VASP, 2 runs (8 to 16 atoms): 5 to 36 s each on 16 vCPUs (Intel Xeon).", "LDA forces on displaced atoms in VASP (16 atoms): 42 s on 16 vCPUs (AMD EPYC).", "PBEsol levels on a fine mesh in VASP, 2 runs (8 to 16 atoms): 25 to 38 s each on 16 vCPUs (AMD EPYC, Intel Xeon)."]}